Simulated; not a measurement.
{"formula": "AgBSe2", "space_group": "Cm", "property": "effective masses", "method": {"name": "r²SCAN+rVV10 without spin–orbit coupling or phonons, as the bare bands' conductivity masses, averaged over each edge's carriers at 300 K", "program": "The DFT code and BoltzTraP2 26.3.1", "known_error": "In our tests against HSE06 with spin–orbit coupling, r²SCAN's mean masses were 8% off for the electrons of 12 semiconductors and 13% off for the holes of nine, which were mostly too light."}, "notes": ["A carrier's mass is the harmonic mean over directions.", "The distance to the next band is the least at one k-point, among the states within 0.1 eV of the edge.", "The remaining notes are on the crystal's structure and ground state.", "r²SCAN+rVV10 puts Cu's and Ag's filled d levels too high, so such a compound's gap is typically 0.6 to 1.1 eV too narrow, and can close."], "caution": "The crystal's structure or ground state is in some doubt; see the notes after the results.", "structure": {"cell": {"a": 8.932, "b": 10.663, "c": 4.495, "beta": 119.1}, "sites": [["Ag", "4b", 0, 0.2708, 0], ["B", "4b", 0.1223, 0.112, 0.7381], ["Se", "2a", 0.2894, 0, 0.1037], ["Se", "2a", 0.9365, 0, 0.4234], ["Se", "4b", 0.1708, 0.2839, 0.6652]], "relaxed_in": "r²SCAN+rVV10", "starting_structure": "a calculated one from the Alexandria database"}, "values": {"electron_mass_mₑ": 0.27, "electron_masses_by_direction_mₑ": {"at 29° from [101]": 0.14, "at 12° from [10−1]": 0.27, "along b": 2.4}, "electron_density_of_states_mass_mₑ": 0.42, "effective_density_of_conduction_states_at_300_K_per_cm3": 6.9e+18, "conduction_bottom_at": "Γ", "distance_to_the_next_conduction_band_eV": 0.98, "hole_mass_mₑ": 0.47, "hole_masses_by_direction_mₑ": {"at 23° from the normal to the ab plane": 0.2, "at 3° from [10−1]": 0.93, "along b": 4.2}, "hole_density_of_states_mass_mₑ": 0.86, "effective_density_of_valence_states_at_300_K_per_cm3": 2e+19, "valence_top_at": "Γ", "distance_to_the_next_valence_band_eV": 0.23}, "ground_state": {"method": "r²SCAN+rVV10", "program": "dft", "energy_above_hull_meV_per_atom": 122, "magnetic_order": "none"}, "notes_on_the_results": {"notes": ["The remaining notes are on the crystal's structure and ground state.", "Another structure of this formula, one built by analogy with a form of CuBSe₂, in space group I-42d, lies 76 meV per atom below the crystal."]}, "run_times": {"this_property": ["r²SCAN+rVV10 single point with band energies, 2 runs (8 atoms, 45 k-points): 10 s (bands at 19 k-points) and 21 s (bands at 88 k-points) on 4 vCPUs (AMD EPYC).", "r²SCAN+rVV10 single point with band energies, 4 runs (8 atoms, 45 k-points): from 8 s (bands at 181 k-points) to 16 s (bands at 320 k-points) on 16 vCPUs (AMD EPYC), summing to 50 s.", "BoltzTraP2, band interpolation and Boltzmann transport (8 atoms, 3 bands, 522 irreducible k-points): 23 s on 4 vCPUs (Intel Xeon).", "Together these used 17 vCPU-minutes."]}}